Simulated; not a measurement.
{"formula": "Ag6Au5Sb", "space_group": "Immm", "property": "Mössbauer parameters", "of": {"nucleus": "197Au"}, "method": {"name": "r²SCAN", "program": "dft", "known_error": "Those of linear gold(I) were 11 to 38% too small, and those of square-planar gold(III) up to 1.9 mm/s off, most of all where the measured one is near zero."}, "notes": ["Spin–orbit coupling is left out, which can move the gradients at and beside Au and Sb. In our tests it moved some heavy elements' by next to nothing, and Bi's in Bi₂Se₃ by over half."], "caution": "Some of these results are doubtful; see the notes after them.", "values": {"sites": {"Au1": {"isomer_shift_mm_per_s": null, "quadrupole_splitting_mm_per_s": 0.85, "Vzz_1e21_V_per_m2": 7.82, "asymmetry": 0.38, "Vzz_axis": "along b"}, "Au2": {"isomer_shift_mm_per_s": null, "quadrupole_splitting_mm_per_s": 0.43, "Vzz_1e21_V_per_m2": 3.84, "asymmetry": 0.57, "Vzz_axis": "along b"}, "Au3": {"isomer_shift_mm_per_s": null, "quadrupole_splitting_mm_per_s": 0.15}}}, "structure": {"cell": {"a": 4.148, "b": 8.415, "c": 12.383}, "sites": [["Ag", "4g", 0, 0.2413, 0], ["Ag", "8l", 0, 0.2543, 0.3309], ["Au", "2b", 0, 0.5, 0.5], ["Au", "4i", 0, 0, 0.1663], ["Au", "4j", 0.5, 0, 0.3302], ["Sb", "2c", 0.5, 0.5, 0]], "relaxed_in": "r²SCAN", "starting_structure": "a calculated one from the Alexandria database"}, "ground_state": {"method": "r²SCAN", "program": "dft", "energy_above_hull_meV_per_atom": 39, "magnetic_order": "none"}, "notes_on_the_results": {"notes": ["The parameters are for atoms at rest. Velocities are for the γ ray of 77.3 keV. The splitting has the sign of eQVzz, for the ground level's tabulated quadrupole moment Q of +547 mb (Stone, IAEA, INDC(NDS)-0833, 2021). A site's number counts its element's sites in the structure's order.", "At Au1 the isomer shift comes out as +0.76 mm/s.", "At Au1, a coarser mesh of k-points changes the quadrupole splitting by 0.10 mm/s.", "At Au2 the isomer shift comes out as +0.57 mm/s.", "At Au2, a coarser mesh of k-points changes the quadrupole splitting by 0.07 mm/s.", "At Au3 the isomer shift comes out as +0.93 mm/s.", "At Au3, a coarser mesh of k-points changes the quadrupole splitting by 0.05 mm/s.", "So its gradient, in 10²¹ V/m², isn't given as a value: Vzz = +1.23 along a and η = 0.95.", "By Löwdin's projections in the DFT code, Au1's d orbitals hold 9.80 electrons, and dxy + dx²−y² − (dxz + dyz)/2 − dz² is −0.01, with z along the axis of Vzz; Au2's d orbitals hold 9.79 electrons, and dxy + dx²−y² − (dxz + dyz)/2 − dz² is −0.01, with z along the axis of Vzz; Au3's d orbitals hold 9.76 electrons, and dxy + dx²−y² − (dxz + dyz)/2 − dz² is +0.01, with z along the axis of Vzz. These counts move charge from anions to cations, so they compare only between sites with like neighbours, and to about 0.03 electron. A positive imbalance makes Vzz more positive, but uneven p orbitals, which aren't counted, often outweigh it.", "The isomer shift is against a source in Pt, from the density at the nucleus by a straight line that is fitted to the measured shifts of 12 sites. It misses those by nearly a fifth of their range, so the shift isn't given as a value."]}, "run_times": {"this_property": ["r²SCAN single point with electric field gradients (12 atoms, 864 k-points): 99 s on 4 vCPUs (Intel Xeon).", "r²SCAN single point with electric field gradients on a coarser k-mesh as a check (12 atoms, 400 k-points): 52 s on 4 vCPUs (Intel Xeon).", "r²SCAN single point (12 atoms, 400 k-points): 44 s on 4 vCPUs (AMD EPYC).", "Together these used 13 vCPU-minutes."]}}